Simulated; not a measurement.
{"formula": "Fe6AlSi", "space_group": "Cmmm", "property": "orbital make-up of the electronic states", "method": {"name": "r²SCAN, with Löwdin's projections of the states", "program": "our DFT code", "known_error": "In our tests on 61 crystals, our DFT code and VASP agreed within 0.05 eV on a centre and 1 point on a share nine times in ten, but another choice of orbitals often changes a share by 10 to 60% of itself, and typically moves a centre by 0.1 eV, or by 0.3 for an early metal's d and 0.7 for a metal's p."}, "notes": ["Our DFT code projects the states on free atoms' orbitals, made orthogonal by Löwdin's method, and our own script averages over energy, so counts and shares are approximate.", "A shell's centre is the mean energy of the middle 80% of its filled states, over all its element's atoms, and its marks are the means around their 10% and 90% points. Its count includes its share of the bonds, so a formally empty shell has one too.", "Energies are from the Fermi level, and states are counted down to −12 eV, or −17 for Al 3p and Si 3p. A shell may have gaps between its marks, so its centre is a mean and needn't be a level. Weight in a distant band can pull a mark far out, and the centre too.", "Densities of states are of both spins, and are converged to about 5%, except beside narrow peaks and in dips. Those at the Fermi level are averaged over about 0.1 eV, so beside a steep edge they take in its tail.", "The rest of the states lies in shells that aren't named, such as most elements' outer s, or in no orbital, as between the atoms. Most metals' empty p shells aren't projected on, so their neighbours' counts and shares take in part of that weight.", "The remaining notes are on the crystal's structure and ground state.", "r²SCAN puts the magnetic metals Cr, Fe and Co too low in energy beside many of their compounds, so one that has been made can seem unstable, most of all where that element is among its competing phases.", "r²SCAN can give a metal moments that are too large, or that the real one lacks, and can choose the wrong order."], "values": {"filled_shells": {"Fe 3d": {"electrons_per_atom": 6.8, "centre_eV": -2.84, "lower_mark_eV": -5.0, "upper_mark_eV": -1.0}, "Al 3p": {"electrons_per_atom": 2.6, "centre_eV": -4.05, "lower_mark_eV": -7.2, "upper_mark_eV": -1.2}, "Si 3p": {"electrons_per_atom": 3.2, "centre_eV": -4.72, "lower_mark_eV": -7.1, "upper_mark_eV": -1.4}}, "states_at_the_fermi_level_per_eV_per_atom": 0.4, "mean_states_per_eV_per_atom_in_ranges_from_the_fermi_level": {"−1.5 to 0 eV": 0.76, "−0.3 to 0 eV": 0.36, "0 to 0.3 eV": 0.48, "0 to 1.5 eV": 0.84}, "shares_at_the_fermi_level_percent": {"Fe 3d": 71, "Si 3p": 12, "Al 3p": 7, "the rest": 10}, "states_at_the_fermi_level_per_eV_per_atom_of_its_element": {"Fe 3d": 0.38, "Al 3p": 0.22, "Si 3p": 0.39}}, "structure": {"cell": {"a": 7.231, "b": 10.235, "c": 10.226}, "sites": [["Fe", "2a", 0, 0, 0], ["Fe", "2b", 0.5, 0, 0], ["Fe", "2c", 0.5, 0, 0.5], ["Fe", "2d", 0, 0, 0.5], ["Fe", "8n", 0, 0.2502, 0.2531], ["Fe", "16r", 0.2467, 0.3753, 0.1266], ["Fe", "16r", 0.2473, 0.3748, 0.3765], ["Al", "4i", 0, 0.2471, 0], ["Al", "4k", 0, 0, 0.2495], ["Si", "4j", 0, 0.2469, 0.5], ["Si", "4l", 0, 0.5, 0.2497]], "relaxed_in": "r²SCAN", "starting_structure": "a calculated one from the Alexandria database"}, "ground_state": {"method": "r²SCAN", "program": "our DFT code", "energy_above_hull_meV_per_atom": 11, "magnetic_order": "ferromagnetic"}, "notes_on_the_results": {"notes": ["Within 1.5 eV of the Fermi level the density of states, per eV and atom and averaged over about 0.1 eV, is highest (1.29) at +1.30 eV. Within 1.5 eV of the Fermi level it is lowest (0.35) at −0.20 eV."]}, "run_times": {"this_property": ["Our DFT code, r²SCAN single point with density of states (32 atoms, 144 k-points, 847-point k-mesh for the density of states, spin-polarised): 8.6 min on 16 vCPUs (Intel Xeon)."]}}